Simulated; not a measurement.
{"formula": "Cs2KBi2Br9", "space_group": "P-3m1", "property": "spin–orbit splittings at the band edges", "method": {"name": "r²SCAN with spin–orbit coupling", "program": "dft", "known_error": "In our tests on 11 semiconductors with no atom heavier than tellurium, r²SCAN's split-off energies were typically 5% under the measured ones (in Carrier and Wei, arXiv:cond-mat/0403409), while its gaps are usually too narrow, and its spin splittings have had only one test against measurement (Sakano et al., arXiv:1205.3005)."}, "notes": ["The bands, and so the gap, were made self-consistent with spin–orbit coupling, with no atom moved.", "The crystal has an inversion, which with time reversal keeps every level twofold, so no band's spins are split.", "Coordinates of k are in the reciprocal axes of the conventional cell.", "The remaining notes are on the crystal's structure and ground state.", "Without spin–orbit coupling, the gap in r²SCAN+rVV10 of a compound of Pb, Bi or Po can be far wider than the real one, as it is in PbTe and Bi₂Te₃.", "With spin–orbit coupling a gap in r²SCAN+rVV10 is usually too narrow, so it needn't be nearer the real one than the gap without."], "values": {"r²SCAN_gap_without_the_coupling_eV": 2.77, "r²SCAN_gap_with_the_coupling_eV": 1.92, "valence_top_at": "near k = (0.15, 0.09, 0)", "conduction_bottom_at": "A", "valence_spin_splitting_meV": 0, "valence_spin_splitting_coefficient_α_eV_Å": 0, "conduction_spin_splitting_meV": 0, "conduction_spin_splitting_coefficient_α_eV_Å": 0}, "structure": {"cell": {"a": 7.851, "c": 9.796}, "sites": [["Cs", "2d", "1/3", "2/3", 0.3365], ["K", "1a", 0, 0, 0], ["Bi", "2d", "1/3", "2/3", 0.8068], ["Br", "3e", 0.5, 0, 0], ["Br", "6i", 0.1621, 0.8379, 0.6611]], "relaxed_in": "r²SCAN+rVV10", "starting_structure": "a calculated one, made by putting other elements into a structure from the Materials Project or the Crystallography Open Database and relaxing it with the learned potential PET-OMat"}, "ground_state": {"method": "r²SCAN+rVV10", "program": "dft", "energy_above_hull_meV_per_atom": 28, "magnetic_order": "none"}, "notes_on_the_results": {"notes": ["Without the coupling, neither edge is a threefold level that lies clear of the other bands, so no split-off energy is given."]}, "run_times": {"this_property": ["r²SCAN single point, 2 runs (14 atoms): 14 s (18 k-points) and 16 s (100 k-points) on 4 vCPUs (Intel Xeon).", "r²SCAN single point with band energies (14 atoms, 18 k-points, bands at 45 k-points): 15 s on 16 vCPUs (Intel Xeon).", "r²SCAN single point with band energies (14 atoms, 18 k-points, bands at 15 k-points): 17 s on 4 vCPUs (Intel Xeon).", "r²SCAN+SOC single point with band energies (14 atoms, 18 k-points, with a search for the band edges over many further k-points): 7 s on 16 vCPUs (AMD EPYC).", "Together these used 9.0 vCPU-minutes."]}}